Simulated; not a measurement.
{"formula": "KSr2PuO5", "space_group": "Immm", "property": "relaxed structure and formation energy", "method": {"name": "r²SCAN", "program": "dft", "known_error": "On compounds of Pa to Cm in our tests, with or without rVV10, it missed over 50 measured formation enthalpies by 0.07 to 0.08 eV per atom and 147 volumes by 2.2% on average."}, "notes": ["A learned potential took the relaxation's first steps, and DFT finished it. No distortion of lower symmetry was looked for, except any that an order of spins or orbitals brings, so the crystal may be unstable against one.", "The values with spin–orbit coupling rest on a further run, with no atom moved and the spins started along c. All the others leave it out. With Pa to Cm we haven't tested the coupling's effect on the formation energy against measurement, and it can differ much between functionals and between programs.", "The hull is built from a list of measured and predicted phases of these elements, in the same method. Most of those were relaxed by a learned potential and then loosely by DFT, which in a few left the potential's cell as it was.", "In our tests the cohesive energies of Th to Cm missed by up to 1 eV per atom.", "The density takes Pu's mass number as 244.", "A label such as O1 counts that element's sites, in the structure's order.", "The formation energy is relative to bcc K, fcc Sr (ferromagnetic in r²SCAN, unlike the real metal; the moments lower that metal by about 8 meV per Sr atom), distorted δ-Pu (not its usual form, antiferromagnetic in r²SCAN, unlike the real metal) and O₂ molecules.", "Our list of phases has no other structure of this formula, so none was compared.", "A partly filled 5f shell has several states in r²SCAN, and a calculation can end in one that is up to 0.1 eV per atom above the lowest, with another gap and another ranking of the magnetic orders.", "The moments on plutonium are the spins alone, without the orbital moment, which opposes the spin and is usually as large or larger. The real moments on plutonium, and their order, may be quite different, or they may vanish.", "Plutonium has no stable isotope, so this crystal is radioactive.", "Its gap is called direct or indirect in the zone of the magnetic cell, which is twice as large as the crystal's primitive cell and folds its bands. r²SCAN puts the filled 5f levels of plutonium too high and the empty ones too low, so the real gap may be much wider than r²SCAN's, as it was by 1.5 to 2 eV in our tests of three dioxides.", "r²SCAN can choose the wrong magnetic order, or give one to a crystal that really has none."], "caution": "Some of these results are doubtful; see the notes after them.", "values": {"formation_energy_eV_per_atom": -2.873, "energy_above_hull_meV_per_atom": 44, "cohesive_energy_eV_per_atom": 5.3, "band_gap_eV": 1.08, "gap_is_direct": false, "least_direct_gap_eV": 1.16, "density_g_per_cm3": 5.65, "volume_Å3_per_atom": 17.59, "magnetic_order": "antiferromagnetic", "kind_of_order_is_decided_in_this_method": false, "net_moment_μB_per_formula_unit": 0.0, "formation_energy_with_spin_orbit_eV_per_atom": -2.914, "band_gap_with_spin_orbit_eV": 1.06, "dimensions_of_bonding": 3, "is_polar": false, "nearest_neighbours_Å": {"Pu–O": 2.12, "Sr–O": 2.41, "K–O": 3.13}, "neighbours": {"K": "10 O (2 at 3.13 and 8 at 3.19 Å)", "Sr": "7 O (2 at 2.41, 1 at 2.61 and 4 at 2.76 Å)", "Pu": "6 O (4 at 2.12 and 2 at 2.15 Å) [PuO₆ octahedron, angles 82 to 98°]", "O1": "2 Pu at 2.15 Å (180° apart), 2 Sr at 2.61 Å and 2 K at 3.13 Å", "O2": "1 Pu at 2.12 Å, 3 Sr (1 at 2.41 and 2 at 2.76 Å) and 2 K at 3.19 Å"}, "shortest_distances_of_other_pairs_Å": {"Sr–Pu": 3.38, "K–Pu": 3.8, "Sr–Sr": 3.85, "K–Sr": 3.91}, "lowest_mixture_of_other_formulas": [{"formula": "K3Sr2PuO6", "space_group": "C2/m", "share_of_atoms": 0.444, "formation_energy_eV_per_atom": -2.594, "structure_is_from": "Alexandria"}, {"formula": "Sr3PuO6", "space_group": "R-3", "share_of_atoms": 0.247, "formation_energy_eV_per_atom": -3.073, "structure_is_from": "Alexandria"}, {"formula": "Sr2PuO4", "space_group": "Pbam", "share_of_atoms": 0.173, "formation_energy_eV_per_atom": -3.273, "structure_is_by_analogy": true}, {"formula": "Sr2Pu2O7", "space_group": "P-1", "share_of_atoms": 0.136, "formation_energy_eV_per_atom": -3.243, "structure_is_by_analogy": true}], "energy_above_that_mixture_meV_per_atom": 44}, "structure": {"cell": {"a": 4.294, "b": 6.264, "c": 11.768}, "sites": [["K", "2a", 0, 0, 0], ["Sr", "4j", 0.5, 0, 0.2781], ["Pu", "2c", 0.5, 0.5, 0], ["O", "2d", 0.5, 0, 0.5], ["O", "8l", 0, 0.2233, 0.3644]], "relaxed_in": "r²SCAN", "before_relaxation": {"source": "a calculated one from the Alexandria database", "space_group": "Immm", "cell": {"a": 4.296, "b": 6.327, "c": 11.861}, "sites": [["K", "2a", 0, 0, 0], ["Sr", "4j", 0.5, 0, 0.2778], ["Pu", "2c", 0.5, 0.5, 0], ["O", "2d", 0.5, 0, 0.5], ["O", "8l", 0, 0.2229, 0.3647]]}}, "notes_on_the_results": {"notes": ["A run with spin–orbit coupling can settle in several states, so it was started both afresh and from the saved density of a run without the coupling. The start from the density gives the values with the coupling, since it ended 83 meV per Pu atom below the fresh start, which had a gap of 0.83 eV. These starts can't rule out a still lower state. Each run that read the density was on the DFT code, and its time includes a repeat of the run that saved it.", "Through its 7 O, Sr shares faces with 2 Pu, edges with 6 Sr, and corners with 1 Sr and 2 Pu. Through its 6 O, Pu shares faces with 4 Sr, and corners with 4 Sr and 2 Pu (Pu–O–Pu 180°). That count leaves out K.", "The magnetic order is undecided, since the lowest states are too close to rank with confidence.", "In its magnetic order, a distortion strains the crystal by up to 0.4% and shifts atoms by up to 0.06 Å, which is averaged out in the structure that is given."]}, "run_times": {"relaxation_and_ground_state": ["The learned potential PET-OMat, first guess at the structure, which DFT may not use (9 atoms): 6 s on 4 vCPUs (AMD EPYC).", "r²SCAN single point, 7 runs: from 11 s (9 atoms, 120 k-points, light settings) to 92 s (9 atoms, 360 k-points, spin-polarised) on 4 vCPUs (Intel Xeon), summing to 4.9 min.", "r²SCAN single point, 11 runs (spin-polarised): from 11 s (18 atoms, 64 k-points, light settings) to 65 s (18 atoms, 135 k-points) on 16 vCPUs, summing to 4.4 min.", "r²SCAN relaxation, 2 runs (spin-polarised): 31 s (9 atoms, 120 k-points, 7 steps) and 88 s (18 atoms, 36 k-points, 12 steps) on 16 vCPUs.", "r²SCAN single point with band energies, 3 runs (18 atoms, spin-polarised): from 12 s (25 k-points, bands at 12 k-points) to 68 s (135 k-points, bands at 74 k-points) on 16 vCPUs, summing to 97 s.", "r²SCAN+SOC single point with band energies, 2 runs (18 atoms, 25 k-points): 40 s (bands at 12 k-points) and 17 min (with a search for the band edges over many further k-points) on 16 vCPUs.", "r²SCAN+SOC single point with band energies (18 atoms, 25 k-points, bands at 12 k-points): 7.1 min on 4 vCPUs (Intel Xeon).", "Together these used 7.6 vCPU-hours."]}}